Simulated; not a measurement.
{"formula": "Mg5Ga2Sn2", "space_group": "Cmce", "property": "plasma frequency and Fermi velocity", "method": {"name": "r²SCAN", "program": "The DFT code and BoltzTraP2 26.3.1", "known_error": "In our tests on 28 metals, its plasma frequencies missed the measured ones by 13% in the median and were mostly too high, most of all in the magnets Fe and FeSn, at 1.7 and 2.6 times the measured."}, "notes": ["BoltzTraP2 interpolated the bands from 12782 irreducible k-points. The sums over the Fermi surface are at 300 K, without spin–orbit coupling. The plasma frequency is Drude's, unscreened. All electrons are taken to have one mean free path λ, which isn't calculated. Correlations that make electrons heavier are left out."], "values": {"plasma_frequency_eV": 4.81, "rms_fermi_velocity_1e5_m_per_s": 7.13, "resistivity_times_mean_free_path_1e-16_ohm_m2": 16.3, "lowest_plasma_frequency_eV": 3.29, "highest_plasma_frequency_eV": 5.44, "resistivity_times_mean_free_path_along_best_axis_1e-16_ohm_m2": 13.2, "resistivity_times_mean_free_path_along_worst_axis_1e-16_ohm_m2": 29.8}, "structure": {"cell": {"a": 16.56, "b": 6.9, "c": 6.911}, "sites": [["Mg", "4a", 0, 0, 0], ["Mg", "16g", 0.1215, 0.1721, 0.3277], ["Ga", "8f", 0, 0.1287, 0.6308], ["Sn", "8d", 0.2292, 0, 0]], "relaxed_in": "r²SCAN", "starting_structure": "a calculated one from the Alexandria database"}, "ground_state": {"method": "r²SCAN", "program": "dft", "energy_above_hull_meV_per_atom": 114, "magnetic_order": "none"}, "notes_on_the_results": {"notes": ["The plasma frequency is 5.44 eV along c, 5.38 along b and 3.29 along a, with a root mean square of 4.81. On their own k-mesh, these sums have 0.38 states per eV and atom at the Fermi level.", "The resistivity times λ is 13.2 × 10⁻¹⁶ Ω m² along c, 13.4 along b and 29.8 along a, with a harmonic mean of 16.3."]}, "run_times": {"this_property": ["r²SCAN single point with band energies, 21 runs (18 atoms, 120 k-points): from 14 s (bands at 42 k-points) to 3.7 min (bands at 1,826 k-points) on 16 vCPUs, summing to 35 min.", "BoltzTraP2, band interpolation and Boltzmann transport, 5 runs (18 atoms, 8 bands): from 4 s (42 irreducible k-points) to 18 s (1,670 irreducible k-points) on 4 vCPUs (AMD EPYC), summing to 41 s.", "BoltzTraP2, band interpolation and Boltzmann transport, 2 runs (18 atoms, 8 bands): 60 s (4,537 irreducible k-points) and 7.5 min (12,782 irreducible k-points) on 32 vCPUs (AMD EPYC).", "Together these used 14 vCPU-hours."]}}